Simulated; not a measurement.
{"formula": "Rb3DyCl6", "space_group": "P2_1/c", "property": "refractive index and optical absorption", "method": {"name": "r²SCAN+rVV10 by independent particles, moved to HSE06's gap, without excitons, local fields, phonons or spin–orbit coupling", "program": "our DFT code", "known_error": "We have no test with 4f electrons held in the core, and in our tests on 54 other crystals with direct gaps over 1.2 eV, it missed the refractive index measured below the gap by 3% on average."}, "notes": ["The 4f electrons of Dy are held in the core, so every transition from or to them is missing, and the real crystal can absorb light below these onsets.", "The onsets rest on HSE06's gap, which is too narrow in such halides, and leave out excitons, which lower a real edge and so take back part of that error. In our tests on five, that gap lay from 1.5 eV under the measured edge of absorption to 0.3 above it.", "The remaining notes are on the crystal's structure and ground state.", "Dy is calculated as trivalent, with its 4f electrons held in the core, so their moment and levels are left out. Its PAW file is pslibrary's, regenerated with an added f projector that was set by agreement with VASP.", "The gap in r²SCAN+rVV10 is usually too narrow, but the 4f levels that are left out, above all Pr's and Tb's, can really lie inside a wide gap, and make the real one narrower still."], "values": {"refractive_index_at_long_wavelengths": 1.61, "electronic_permittivity": 2.6, "refractive_index_at_589_nm": 1.63, "birefringence_at_long_wavelengths": 0.006, "birefringence_at_589_nm": 0.006, "abbe_number": 45, "onset_of_direct_absorption_at_1_per_μm_eV": 6.88, "onset_above_band_gap_eV": 0.12, "onset_of_direct_absorption_at_10_per_μm_eV": 7.01, "direct_absorption_at_589_nm_per_μm": 0, "efficiency_of_an_ideal_solar_cell_0.5_μm_thick_by_direct_absorption_percent": 0.0}, "structure": {"cell": {"a": 7.486, "b": 8.166, "c": 12.907, "beta": 123.24}, "sites": [["Rb", "2a", 0, 0, 0], ["Rb", "4e", 0.214, 0.0795, 0.746], ["Dy", "2d", 0.5, 0, 0.5], ["Cl", "4e", 0.1618, 0.1688, 0.4501], ["Cl", "4e", 0.2713, 0.7272, 0.4293], ["Cl", "4e", 0.3983, 0.0521, 0.273]], "relaxed_in": "r²SCAN+rVV10", "starting_structure": "a calculated one from the Alexandria database"}, "ground_state": {"method": "r²SCAN+rVV10", "program": "our DFT code", "energy_above_hull_meV_per_atom": 20, "magnetic_order_without_4f_moments": "none"}, "notes_on_the_results": {"notes": ["Every transition is moved up by 0.77 eV, which makes the least direct gap 6.86 eV, as in HSE06. The band gap in HSE06 is 6.75 eV, and without phonons nothing is absorbed between the two.", "The transition across r²SCAN+rVV10's least direct gap, at Γ, is allowed: its Kane energy 2|p|²/m is 1.74 eV, as a mean over polarisations. That is summed over the 3 transitions within about 0.03 eV of the lowest. Another strong transition lies only 0.07 eV higher, and isn't counted.", "The polarisations' onsets lie close together: their spread, from where one reaches 1 per μm to where all do, is 0.04 eV.", "Up to 14 eV, the mean ε₂, smoothed by 0.1 eV, has peaks of 5.2 at 7.4 eV and 4.2 at 9.7 eV.", "The remaining notes are on the crystal's structure and ground state.", "The crystal lies 20 meV per atom above another structure of this formula, one from the Materials Project in space group C2/c."]}, "run_times": {"this_property": ["Our DFT code, HSE06 single point with band energies (20 atoms, 8 k-points, bands at 6 k-points): 2.7 min on 16 vCPUs (Intel Xeon).", "Our DFT code, r²SCAN+rVV10 single point with independent-particle optics (20 atoms, 24 k-points, 12-point k-mesh for the optics, 213 bands, k·p interpolation between the k-points): 4.8 min on 4 vCPUs (Intel Xeon).", "Our DFT code, r²SCAN+rVV10 single point with independent-particle optics (20 atoms, 24 k-points, 1 k-point for the optics, 79 empty bands): 27 s on 16 vCPUs (Intel Xeon).", "Together these used 70 vCPU-minutes."]}}